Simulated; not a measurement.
{"formula": "CeCuS2", "space_group": "P2_1/c", "property": "magnetic ordering temperature, exchange couplings and magnons", "method": {"name": "r²SCAN fit to collinear orders' energies, with a classical Monte Carlo", "program": "The DFT code and UppASD 6.0.2", "known_error": "Our tests had too few crystals with such spins to give its error."}, "notes": ["These values belong to the calculated collinear order, which may well not be the real one, and another order would have others.", "The Curie–Weiss temperature is much rougher than an ordering temperature, and can have the wrong sign where couplings compete.", "With the same couplings, quantum spins S would have mean-field and Curie–Weiss temperatures (S + 1)/S times as large as these classical ones.", "The remaining notes are on the crystal's structure and ground state.", "A real form can lie above another if it is made at high pressure or temperature. DFT can also misrank two forms, as r²SCAN puts rutile above anatase, and hcp Co above bcc.", "r²SCAN leaves the 4f electron of trivalent Ce at the Fermi level, which can make an insulator a metal. A partly filled 4f shell has several states in r²SCAN, and a calculation can end in one that is up to 0.1 eV per atom above the lowest.", "Beside the open 4f shell of trivalent Ce, Eu or Yb, the gap in r²SCAN usually opens at the 4f levels, and was 4 to 8 times too narrow in our tests on five oxides.", "r²SCAN can choose the wrong magnetic order, or give one to a crystal that really has none."], "caution": "The crystal's structure or ground state is in some doubt; see the notes after the results.", "structure": {"cell": {"a": 6.567, "b": 7.232, "c": 6.875, "beta": 98.09}, "sites": [["Ce", "4e", 0.1907, 0.0533, 0.3038], ["Cu", "4e", 0.4241, 0.66, 0.4493], ["S", "4e", 0.0897, 0.7257, 0.4981], ["S", "4e", 0.4151, 0.1171, 0.7229]], "relaxed_in": "r²SCAN", "starting_structure": "a measured one from the Crystallography Open Database"}, "values": {"curie_temperature_K": null}, "ground_state": {"method": "r²SCAN", "program": "dft", "energy_above_hull_meV_per_atom": 8, "magnetic_order": "ferromagnetic", "kind_of_order_is_decided_in_this_method": false}, "notes_on_the_results": {"notes": ["Because of the f moments of Ce, none of the figures below is given as a value.", "The couplings are from the energies of collinear orders, with the relaxed crystal held. 28 runs were made, in cells of up to 32 atoms, of which 1 is left out, for moments that changed their sizes or directions. The k-meshes have 30 to 60 points.", "They are fitted to E = −Σ J e·e over pairs of unit vectors, so a positive J favours parallel spins. There are 16 couplings, out to 7.9 Å, which take in those of longer bonds. Of the couplings, 5 are too small to tell from none, and taken as none. The fit misses the energies by 0.01 meV per spin, where those energies span 2.2 meV per spin. The spins are Ce 1.0 μB, by the orders' net moments. Spin–orbit coupling is left out, and the functional describes the f moments of Ce badly, so what follows may be far from the truth.", "The chief couplings in meV, each with the first atom's number of such neighbours: Ce–Ce +0.99 (1 at 4.01 Å), +0.40 (2 at 4.40 Å), +0.14 (2 at 4.46 Å), +0.25 (1 at 4.62 Å), +0.10 (1 at 4.62 Å), +0.16 (2 at 5.57 Å), −0.11 (2 at 5.57 Å), +0.04 (2 at 6.57 Å), +0.03 (2 at 6.87 Å), +0.03 (2 at 7.76 Å), +0.02 (2 at 7.83 Å).", "All of one atom's couplings add up to: Ce +2.70 meV.", "Cooled in UppASD, the model ends in a spiral or canted state, under 0.01 meV per spin below this order. That gain is 0.3% of the cooled state's energy. In that state the Ce–Ce pairs at 4.62 Å that are parallel in this order have a mean cosine of +0.01, and the Ce–Ce pairs at 5.57 Å that are parallel in this order have a mean cosine of +0.01. The gain is under twice what the fit misses its own energies by, so it doesn't show which state is really lower.", "In a classical Monte Carlo (UppASD) the cooled state orders at 5.5 K, against 10 K in mean field. That state isn't the collinear order that was calculated. In one direction the order has next to no stiffness, so the Monte Carlo's figure depends much on the shape of the sample that was simulated, and isn't given as a value. The Curie–Weiss temperature is +10 K.", "The remaining notes are on the crystal's structure and ground state.", "The crystal lies 8 meV per atom above another structure of this formula, one from Alexandria in space group Pnma.", "The magnetic order is undecided, since the lowest states are too close to rank with confidence.", "The gap depends on the order: in r²SCAN and on the same k-points, another state, with opposed spins and no net moment, has a gap that is 0.11 eV wider."]}, "run_times": {"this_property": ["r²SCAN single point, 28 runs (spin-polarised): from 2.1 min (16 atoms, 60 k-points) to 35 min (32 atoms, 30 k-points) on 16 vCPUs (AMD EPYC), summing to 5.6 h.", "r²SCAN single point, with its SCF unconverged, 4 runs (32 atoms, spin-polarised): from 3.1 min (36 k-points) to 11 min (30 k-points) on 16 vCPUs, summing to 30 min.", "UppASD, classical Heisenberg Monte Carlo temperature scan with the model's ground state (4 spins and 38 couplings per cell, supercells of some thousands of spins): 29 s on 16 vCPUs (Intel Xeon).", "Together these used 98 vCPU-hours."]}}